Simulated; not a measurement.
{"formula": "Cs2CuCl4", "space_group": "Pnma", "property": "relaxed structure and ground state", "method": {"name": "RPBE", "program": "dft", "in_general": "The crystal is relaxed with density functional theory in a plane-wave PAW code, using RPBE, a GGA functional, with spin. DFT starts from a learned potential's guess (PET-MAD or PET-OMat) where that lies near the starting structure, and from the starting structure too where the guess goes far. A few collinear magnetic orders are tried wherever a moment survives, and the relaxation keeps the starting symmetry unless such an order lowers it. All this is at 0 K, for perfectly ordered crystals, without zero-point energy, spin–orbit coupling, a Hubbard U or long-range dispersion forces."}, "structure": {"cell": {"a": 10.486, "b": 8.149, "c": 13.098}, "sites": [["Cs", "4c", 0.0097, 0.25, 0.1758], ["Cs", "4c", 0.1339, 0.25, 0.5951], ["Cu", "4c", 0.2285, 0.25, 0.9162], ["Cl", "4c", 0.0154, 0.25, 0.8756], ["Cl", "4c", 0.3396, 0.25, 0.0686], ["Cl", "8d", 0.2191, 0.0078, 0.3622]], "relaxed_in": "RPBE", "starting_structure": "a measured one from the Crystallography Open Database", "before_relaxation": {"space_group": "Pnma", "cell": {"a": 9.76, "b": 7.609, "c": 12.397}, "sites": [["Cs", "4c", 0.0056, 0.25, 0.1748], ["Cs", "4c", 0.134, 0.25, 0.6032], ["Cu", "4c", 0.2305, 0.25, 0.9181], ["Cl", "4c", 0.0054, 0.25, 0.8812], ["Cl", "4c", 0.343, 0.25, 0.0751], ["Cl", "8d", 0.2063, 0.0112, 0.3556]]}}, "values": {"volume_Å3_per_atom": 39.98, "density_g_per_cm3": 2.8, "formation_energy_eV_per_atom": -1.394, "band_gap_eV": 0.55, "least_direct_gap_eV": 0.55, "magnetic_order": "ferromagnetic", "net_spin_moment_μB_per_formula_unit": 1.0, "largest_atomic_spin_moment_μB": 0.53}, "measured": ["Measured at an unlisted temperature: a = 9.760 Å, b = 7.609 Å and c = 12.397 Å (McGinnety, Journal of the American Chemical Society 94, 8406, 1972; COD 4124510). The relaxed volume is 21.6% larger. In the measured cell, the relaxed fractional coordinates put every atom within 0.16 Å of its measured place. One Cu atom's 4 nearest Cl in the measured crystal lie at a mean of 2.23 Å, and in the relaxed one the same atoms lie at a mean of 2.29 Å. Either the calculation or the measurement may be at fault, since published coordinates are often much less sure than the cell."], "notes_on_the_results": {"notes": ["Relaxed Cs₂CuCl₄: space group Pnma, 28 atoms in the primitive cell, 39.98 Å³ per atom, 2.80 g/cm³", "Neighbours: Cs1 has 9 Cl at 3.67 to 4.14 Å and 1 Cu at 4.10 Å. Cs2 has 11 Cl at 3.74 to 4.36 Å and 2 Cu at 4.25 and 4.32 Å. Cu has 4 Cl (2 at 2.28, 1 at 2.30 and 1 at 2.31 Å) [CuCl₄, with angles of 98, 99 and 134°]. Cl1 has 1 Cu at 2.30 Å and 5 Cs at 3.88 to 4.14 Å. Cl2 has 1 Cu at 2.31 Å and 5 Cs at 3.73 to 4.10 Å. Cl3 has 1 Cu at 2.28 Å and 5 Cs (3 at 3.67 to 3.83 and 2 at 4.29 to 4.36 Å).", "DFT ends in this structure both from the starting structure and from a learned potential's guess.", "Formation energy: −1.394 eV per atom, from bcc Cs (space group Im-3m), fcc Cu (space group Fm-3m) and Cl₂ molecules.", "Magnetism: undecided, since the lowest states are too close to rank with confidence. One has opposed spins and no net moment, and the results here are for another, which is ferromagnetic, with a net moment of 1.00 μB per formula unit (μ₀M = 0.042 T). The moments within atomic spheres, whose radii are about 0.4 of each atom's shortest bond and so grow with it, are Cu 0.53, Cl1 0.09, Cl2 0.08, Cl3 0.08 μB.", "No state is clearly lower than this one, of those found from 15 collinear starts. On the structure relaxed from parallel spins, rougher runs with fewer k-points give the states these energies in meV per Cu, by the share of Cu–Cu pairs that are opposed: half at 6.66 Å and all at 6.81 Å, −0.8; half at 6.66 Å and half at 6.81 Å, −0.8; half at 6.66 Å and none at 6.81 Å, −0.8; all at 6.66 Å and none at 6.81 Å, −0.4; parallel, 0. With the full k-points, and relaxed only where that promised a gain, the best other state lies 0.8 meV per Cu lower. That is within these runs' error, and here parallel spins are shown. The gap depends on the order: in RPBE and on the same k-points, the other state, with opposed spins and no net moment, has a gap that is 0.12 eV wider. The list leaves out further states, from −0.3 up.", "Band gap (RPBE): 0.55 eV, direct, at Γ. Both edges belong to the minority spin. The conduction bands are as low at the zone-boundary point k = (0.5, 0, 0), to within 0.01 eV. Here k is in the reciprocal axes of the conventional cell."]}, "run_times": {"this_calculation": ["The learned potential PET-MAD, first guess at the structure, which DFT may not use (28 atoms): 10 s on 4 vCPUs (AMD EPYC).", "RPBE single point, 13 runs (28 atoms): from 16 s (12 k-points, light settings) to 57 s (24 k-points, spin-polarised, light settings) on 4 vCPUs (AMD EPYC), summing to 8.4 min.", "RPBE single point, 9 runs (spin-polarised): from 11 s (56 atoms, 9 k-points, light settings) to 26 s (28 atoms, 64 k-points) on 16 vCPUs (AMD EPYC), summing to 2.6 min.", "RPBE relaxation, 8 runs (spin-polarised): from 12 s (28 atoms, 12 k-points, 2 steps) to 44 s (56 atoms, 24 k-points, 2 steps) on 16 vCPUs (AMD EPYC), summing to 3.9 min.", "RPBE single point with band energies, 2 runs (28 atoms, 48 k-points, spin-polarised): 33 s (bands at 17 k-points) and 47 s (bands at 45 k-points) on 16 vCPUs (AMD EPYC).", "Together these used 2.7 vCPU-hours."]}}